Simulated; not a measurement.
{"formula": "Sn2B2O5", "space_group": "P1", "property": "Seebeck coefficient against doping and temperature", "of": {"carriers": "electrons"}, "method": {"name": "Boltzmann equation at a constant relaxation time, on r²SCAN's bands with spin–orbit coupling", "program": "The DFT code and BoltzTraP2 26.3.1", "known_error": "In our only tests with gaps over 1 eV in r²SCAN, on three oxides and TiCoSb, whose gaps reach 2.2 eV, it fell short of all 14 measured coefficients, typically by a third."}, "notes": ["BoltzTraP2 interpolated the bands from 268 k-points that symmetry leaves distinct, and misses further points near the edges by about 1 meV.", "Each mass is that of one parabolic band with as many electrons and the same conductivity or Seebeck coefficient.", "The values without an axis are for grains of all orientations side by side. In so low a symmetry the axes are the conductivity's principal ones, which are found anew at each doping and temperature.", "While one sign of carrier conducts, the coefficient depends on how the relaxation time changes with energy, and not on its length. The second set of values has scattering in proportion to the density of states, which in doped crystals missed measurements by more, nearly always falling short, and sometimes had the wrong sign.", "The highest power factor is sought among the dopings of 10¹⁷ to 10²¹ per cm³ that give the coefficient the carriers' own sign, and leave the Fermi level within 0.5 eV of the gap.", "Doping only moves the Fermi level in the static crystal's bands, which is crude at 10²¹ per cm³. Phonon drag and polarons are left out, and whether the crystal can be so doped or so heated isn't calculated.", "The remaining notes are on the crystal's structure and ground state.", "The gap in r²SCAN is typically 20 to 30% too narrow, by our tests."], "structure": {"cell": {"a": 6.851, "b": 7.158, "c": 7.808, "alpha": 76.76, "beta": 77.17, "gamma": 72.99}, "sites": [["Sn", "1a", 0, 0, 0], ["Sn", "1a", 0.003, 0.0504, 0.5154], ["Sn", "1a", 0.1807, 0.5266, 0.3263], ["Sn", "1a", 0.5665, 0.9472, 0.8605], ["Sn", "1a", 0.6698, 0.468, 0.648], ["Sn", "1a", 0.7456, 0.4684, 0.179], ["B", "1a", 0.0379, 0.6313, 0.7962], ["B", "1a", 0.1864, 0.2974, 0.6969], ["B", "1a", 0.1968, 0.3375, 1.0013], ["B", "1a", 0.4974, 0.8446, 0.3984], ["B", "1a", 0.5226, 0.1455, 0.1619], ["B", "1a", 0.533, 0.1466, 0.4837], ["O", "1a", 0.0143, 0.259, 0.0804], ["O", "1a", 0.0453, 0.1679, 0.7296], ["O", "1a", 0.0676, 0.5101, 0.6732], ["O", "1a", 0.1181, 0.5547, 0.9507], ["O", "1a", 0.3061, 0.2517, 0.8409], ["O", "1a", 0.3227, 0.2792, 0.521], ["O", "1a", 0.3335, 0.3052, 0.1322], ["O", "1a", 0.4745, 0.9525, 0.2322], ["O", "1a", 0.5006, 0.6479, 0.4407], ["O", "1a", 0.5268, 0.9387, 0.5238], ["O", "1a", 0.6173, 0.2021, 0.2935], ["O", "1a", 0.6654, 0.1646, 0.6024], ["O", "1a", 0.6719, 0.1241, 0.9962], ["O", "1a", 0.903, 0.4072, 0.4052], ["O", "1a", 0.9259, 0.8256, 0.7657]], "relaxed_in": "r²SCAN", "starting_structure": "a guess, made by putting other elements into another crystal's structure, and relaxing or resizing it with learned potentials"}, "values": {"net_doping_per_cm3": [1e+18, 1e+19, 1e+20, 1e+21], "seebeck_coefficient_microvolt_per_K": {"300 K": [-541, -344, -162, -51], "600 K": [-638, -440, -248, -86], "900 K": [-686, -488, -292, -106]}, "seebeck_coefficient_with_scattering_by_density_of_states_microvolt_per_K": {"300 K": [-485, -290, -114, -24], "600 K": [-576, -378, -188, -51], "900 K": [-630, -432, -238, -74]}, "seebeck_coefficient_by_axis_microvolt_per_K": {"best conducting": {"300 K": [-544, -347, -166, -57], "600 K": [-644, -446, -254, -93], "900 K": [-693, -495, -299, -112]}, "second": {"300 K": [-536, -340, -157, -41], "600 K": [-626, -428, -236, -72], "900 K": [-672, -474, -278, -95]}, "third": {"300 K": [-540, -343, -162, -47], "600 K": [-639, -442, -249, -82], "900 K": [-686, -488, -292, -103]}}, "conductivity_over_relaxation_time_1e18_per_ohm_m_s": {"300 K": [0.022, 0.21, 2.1, 18], "600 K": [0.02, 0.2, 1.9, 17], "900 K": [0.018, 0.18, 1.8, 15]}, "conductivity_over_relaxation_time_by_axis_1e18_per_ohm_m_s": {"best conducting": {"300 K": [0.033, 0.33, 3.3, 30], "600 K": [0.032, 0.32, 3.1, 29], "900 K": [0.029, 0.29, 2.9, 26]}, "second": {"300 K": [0.022, 0.22, 2.1, 16], "600 K": [0.019, 0.19, 1.9, 14], "900 K": [0.016, 0.16, 1.6, 12]}, "third": {"300 K": [0.0091, 0.091, 0.88, 7.1], "600 K": [0.0084, 0.084, 0.82, 6.7], "900 K": [0.0076, 0.076, 0.75, 6.1]}}, "fermi_level_above_the_conduction_band_bottom_eV": {"300 K": [-0.1, -0.04, 0.04, 0.21], "600 K": [-0.25, -0.13, 0.0, 0.2], "900 K": [-0.43, -0.26, -0.07, 0.18]}, "conductivity_mass_in_electron_masses": {"300 K": [1.3, 1.3, 1.3, 1.6], "600 K": [1.4, 1.4, 1.4, 1.7], "900 K": [1.6, 1.6, 1.6, 1.9]}, "seebeck_mass_in_electron_masses": {"300 K": [1.4, 1.4, 1.5, 1.7], "600 K": [1.5, 1.5, 1.5, 1.5], "900 K": [1.5, 1.5, 1.5, 1.3]}, "highest_power_factor_over_relaxation_time_1e10_W_per_m_K2_s": {"300 K": 5.7, "600 K": 15, "900 K": 21}, "doping_at_that_power_factor_per_cm3": {"300 K": 2e+20, "600 K": 4e+20, "900 K": 4e+20}, "seebeck_coefficient_at_that_power_factor_microvolt_per_K": {"300 K": -121, "600 K": -146, "900 K": -173}, "gap_of_these_bands_eV": 2.6}, "ground_state": {"method": "r²SCAN", "program": "dft", "energy_above_hull_meV_per_atom": 31, "magnetic_order": "none"}, "notes_on_the_results": {"notes": ["The bands have a gap of 2.60 eV, against a gap of 2.62 eV without spin–orbit coupling.", "Within 0.3 eV of their bottom, the conduction bands have minima at the zone-boundary point k = (0, 0.5, 0) (one valley). Here k is in the reciprocal axes of the conventional cell. Valleys with a barrier of under 15 meV between them count as one."]}, "run_times": {"this_property": ["r²SCAN+SOC single point with band energies, 3 runs (27 atoms, 36 k-points): from 43 s (bands at 62 k-points) to 3.7 min (bands at 119 k-points) on 16 vCPUs, summing to 7.5 min.", "BoltzTraP2, band interpolation and Boltzmann transport (27 atoms, 16 bands, 268 irreducible k-points): 6 s on 4 vCPUs (AMD EPYC).", "BoltzTraP2, band interpolation and search for valleys (27 atoms, 16 bands, 268 irreducible k-points): 3 s on 4 vCPUs (AMD EPYC).", "Together these used 2.0 vCPU-hours."]}}